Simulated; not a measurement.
{"formula": "Pd2Al3", "space_group": "I4/mmm", "property": "orbital make-up of the electronic states", "method": {"name": "r²SCAN, with Löwdin's projections of the states", "program": "our DFT code", "known_error": "In our tests on 61 crystals, our DFT code and VASP agreed within 0.05 eV on a centre and 1 point on a share nine times in ten, but another choice of orbitals often changes a share by 10 to 60% of itself, and typically moves a centre by 0.1 eV, or by 0.3 for an early metal's d and 0.7 for a metal's p."}, "notes": ["Our DFT code projects the states on free atoms' orbitals, made orthogonal by Löwdin's method, and our own script averages over energy, so counts and shares are approximate.", "A shell's centre is the mean energy of the middle 80% of its filled states, over all its element's atoms, and its marks are the means around their 10% and 90% points. Its count includes its share of the bonds, so a formally empty shell has one too.", "Energies are from the Fermi level, and states are counted down to −12 eV, or −17 for Al 3p. A shell may have gaps between its marks, so its centre is a mean and needn't be a level. Weight in a distant band can pull a mark far out, and the centre too.", "Densities of states are of both spins, and are converged to about 5%, except beside narrow peaks and in dips. Those at the Fermi level are averaged over about 0.1 eV, so beside a steep edge they take in its tail.", "The rest of the states lies in shells that aren't named, such as most elements' outer s, or in no orbital, as between the atoms. Most metals' empty p shells aren't projected on, so their neighbours' counts and shares take in part of that weight."], "structure": {"cell": {"a": 3.192, "c": 14.273}, "sites": [["Pd", "4e", 0, 0, 0.3934], ["Al", "2a", 0, 0, 0], ["Al", "4e", 0, 0, 0.195]], "relaxed_in": "r²SCAN", "starting_structure": "a calculated one from the Alexandria database"}, "values": {"filled_shells": {"Pd 4d": {"electrons_per_atom": 9.3, "centre_eV": -4.41, "lower_mark_eV": -6.2, "upper_mark_eV": -2.6}, "Al 3p": {"electrons_per_atom": 2.2, "centre_eV": -4.52, "lower_mark_eV": -8.6, "upper_mark_eV": -0.9}}, "states_at_the_fermi_level_per_eV_per_atom": 0.23, "mean_states_per_eV_per_atom_in_ranges_from_the_fermi_level": {"−1.5 to 0 eV": 0.3, "−0.3 to 0 eV": 0.22, "0 to 0.3 eV": 0.25, "0 to 1.5 eV": 0.21}, "shares_at_the_fermi_level_percent": {"Al 3p": 55, "Pd 4d": 26, "the rest": 19}, "states_at_the_fermi_level_per_eV_per_atom_of_its_element": {"Pd 4d": 0.15, "Al 3p": 0.21}}, "ground_state": {"method": "r²SCAN", "program": "our DFT code", "energy_above_hull_meV_per_atom": 82, "magnetic_order": "none"}, "notes_on_the_results": {"notes": ["Within 1.5 eV of the Fermi level the density of states, per eV and atom and averaged over about 0.1 eV, is highest (0.39) at −1.05 eV. Within 1.5 eV of the Fermi level it is lowest (0.14) at +0.85 eV.", "The remaining notes are on the crystal's structure and ground state.", "The crystal lies 82 meV per atom above another structure of this formula, one from the Materials Project in space group P-3m1."]}, "run_times": {"this_property": ["Our DFT code, r²SCAN single point with density of states (5 atoms, 11×11×11 k-mesh, 21×21×21 k-mesh for the density of states): 16 s on 16 vCPUs (Intel Xeon)."]}}